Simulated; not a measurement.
{"formula": "C14H6K2O18Tb2", "space_group": "P-1", "property": "point defect", "of": {"defect": "K vacancy"}, "method": {"name": "r²SCAN+rVV10 supercell at one k-point, searched from several starting structures in PBEsol, corrected for its size, and set against HSE06's band edges", "program": "VASP 6.6.1, with our DFT code for the band edges and the permittivity, and pydefect 0.10.1 for the correction"}, "notes": ["Charges from +3 to −1 were calculated, in a supercell of 126 atoms whose images lie 11.3 Å apart. There, at one mean-value k-point, away from Γ, VASP relaxed eight defect structures with PBEsol, and then, with r²SCAN+rVV10, the best at each charge that the defect held. A relaxation stops, often at its first step in the second functional, once it is predicted to gain under 4 meV more in the first or 8 meV in the second, and that gain is counted. One that runs out of steps may have up to 50 meV left. The size correction (after Kumagai and Oba) uses a static permittivity of 4.5 to 9.1 by axis.", "The remaining notes are on the crystal's structure and ground state.", "Tb is calculated as trivalent, with its 4f electrons held in the core, so their moment and levels are left out. Its PAW file is pslibrary's, regenerated with an added f projector that was set by agreement with VASP.", "Tb's filled 4f level can really lie above the anions' bands, and narrow the gap greatly.", "The gap in r²SCAN+rVV10 is usually too narrow, unless a real 4f level lies inside it."], "caution": "Some of these results are doubtful; see the notes after them.", "structure": {"cell": {"a": 6.619, "b": 7.488, "c": 10.797, "alpha": 100.44, "beta": 103.08, "gamma": 106.99}, "sites": [["K", "2i", 0.1317, 0.3765, 0.3966], ["Tb", "2i", 0.1313, 0.8463, 0.2467], ["H", "2i", 0.1344, 0.1754, 0.1102], ["H", "2i", 0.363, 0.2307, 0.2249], ["H", "2i", 0.4399, 0.7848, 0.9357], ["C", "2i", 0.0315, 0.4375, 0.045], ["C", "2i", 0.2964, 0.4799, 0.7259], ["C", "2i", 0.3682, 0.1316, 0.8067], ["C", "2i", 0.4004, 0.4858, 0.8671], ["C", "2i", 0.4346, 0.3246, 0.9042], ["C", "2i", 0.466, 0.6594, 0.964], ["C", "2i", 0.484, 0.0995, 0.5085], ["O", "2i", 0.0078, 0.2667, 0.9883], ["O", "2i", 0.1009, 0.5146, 0.1662], ["O", "2i", 0.1116, 0.3472, 0.6625], ["O", "2i", 0.1649, 0.0363, 0.7561], ["O", "2i", 0.2089, 0.1383, 0.1853], ["O", "2i", 0.3065, 0.1017, 0.4378], ["O", "2i", 0.3635, 0.759, 0.4089], ["O", "2i", 0.392, 0.6088, 0.6789], ["O", "2i", 0.4797, 0.9259, 0.2138]], "relaxed_in": "r²SCAN+rVV10", "starting_structure": "a measured one from the Crystallography Open Database"}, "values": {"stable_charges": null, "transition_levels": null, "formation_energy_with_fermi_level_at_valence_band_top_eV": null, "formation_energy_with_fermi_level_in_mid_gap_eV": null}, "ground_state": {"method": "r²SCAN+rVV10", "program": "our DFT code", "energy_above_hull_meV_per_atom": 98, "magnetic_order_without_4f_moments": "none"}, "notes_on_the_results": {"notes": ["The band edges are HSE06's, by our DFT code, 4.5 eV apart. Aligned by the mean electrostatic potential, HSE06's valence-band top lies 0.59 eV below r²SCAN+rVV10's, and its conduction-band bottom 0.48 eV above r²SCAN+rVV10's, whose gap is 3.46 eV with the supercell's settings. The 4f electrons of Tb are held in the core, so any band edge, level or trapping that they would bring is left out. Unless it is said below, a deep level stays put while those edges move, so its depth changes by that edge's shift.", "The defect's levels aren't settled, since at a charge of +3, +1 and 0 a run didn't finish or didn't settle.", "The study goes on without counting those runs of the defect, so none of the numbers below is settled. That leaves no calculated state at a charge of +3, +1 and 0, though one there may be stable. It may lie far lower, so any formation energy below may be far too high, and any charge beyond those that were calculated is a guess. As the Fermi level rises through the gap, the defect's charge goes from 0 to −1. (0/−1) isn't settled: at a charge of 0, the search for a trapped hole found only one that has at most a quarter of its orbital on any one atom, and whose depth this method can't give. Such a carrier can still be a small polaron that one atom shares with its neighbours. By r²SCAN or r²SCAN+rVV10, with the self-interaction taken out, most that we examined had over two thirds of their orbital on seven atoms. It isn't known whether the defect can turn positive.", "At a charge of −1, its 8 nearest O (at first 2.70 to 3.04 Å away) move about 0.05 Å outwards, and its 2 nearest H (at first 2.92 to 3.19 Å away) move about 0.05 Å inwards.", "Formation energy, not settled: 1.29 eV with the Fermi level in mid-gap (3.30 eV or less at the valence-band top and −0.98 eV at the conduction-band bottom), with a chemical potential, counted from the element at 0 K, of −3.24 eV for K, in equilibrium with elemental C, solid CO₂ from the Materials Project, solid H₂O from the Materials Project, solid Tb₂(CO₃)₃ (structure by analogy) and solid KTb(CO₃)₂ (structure by analogy). By these energies the crystal can't form from H₂ and O₂ at 1000 K and 1 bar (−0.71 eV for H and −1.10 eV for O), so, of the growths that its competing phases allow, the one that needs the least of those gases is taken, whether or not it is the best. Under the conditions that favour it least, it costs 0.04 eV more. Where the energy is below zero, the defect would form until it had moved the Fermi level. The competing phases have Tb only as trivalent, so a real phase with another valence could raise the defect's least cost. These energies put the crystal 98 meV per atom above its competing phases of other formulas, so it is taken as level with them, which narrows the chemical potentials' range or fixes them.", "At a charge of +3, +1 and 0 at least one starting structure didn't settle, or rearranged the whole cell, and is left out.", "These further numbers aren't settled. At a charge of 0 the search for a trapped hole found one that is bound by 1.97 eV, but only 18% of it lies on its leading atom. The distortion that traps the hole costs 1.98 eV, so that its light would peak at 0.57 eV."], "on_the_method": {"known_error": "This sort of defect wasn't checked systematically, but donors' levels deeper than 0.1 eV were 0.4 eV from measured ones on average, and anion vacancies' 0.6 eV; formation energies were 0.5 eV off for Schottky and Frenkel pairs, nearly all in halides, and a like calculation of neutral oxygen vacancies was 0.8 eV off."}}, "run_times": {"this_property": ["Our DFT code, r²SCAN single point, 2 runs (42 atoms): 6 s (24 k-points) and 17 s (96 k-points) on 16 vCPUs (Intel Xeon).", "Our DFT code, r²SCAN single point with band energies, 3 runs (42 atoms): from 13 s (60 k-points, bands at 4 k-points) to 24 s (24 k-points, bands at 91 k-points) on 16 vCPUs (Intel Xeon), summing to 52 s.", "Our DFT code, HSE06 single point with band energies (42 atoms, 18 k-points, bands at 3 k-points): 8.4 min on 16 vCPUs (Intel Xeon).", "Our DFT code, r²SCAN DFPT Γ-point phonons, permittivity and Born charges with their ground state (42 atoms, 24 k-points, 128-point k-mesh for the field's response in a reduced basis): 55 min on 16 vCPUs (Intel Xeon).", "pydefect, finite-size charge corrections, 19 runs: 2 to 5 s each on 4 vCPUs, summing to 61 s.", "Its runs, timed or not, include those on the perfect crystal, and any on an element, but not those behind its hull of competing phases."]}}